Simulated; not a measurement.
{"formula": "ZrPd9Al2", "space_group": "P4/mmm", "property": "orbital make-up of the electronic states", "method": {"name": "r²SCAN, with Löwdin's projections of the states", "program": "our DFT code", "known_error": "In our tests on 61 crystals, our DFT code and VASP agreed within 0.05 eV on a centre and 1 point on a share nine times in ten, but another choice of orbitals often changes a share by 10 to 60% of itself, and typically moves a centre by 0.1 eV, or by 0.3 for an early metal's d and 0.7 for a metal's p."}, "notes": ["Our DFT code projects the states on free atoms' orbitals, made orthogonal by Löwdin's method, and our own script averages over energy, so counts and shares are approximate.", "A shell's centre is the mean energy of the middle 80% of its filled states, over all its element's atoms, and its marks are the means around their 10% and 90% points. Its count includes its share of the bonds, so a formally empty shell has one too.", "Energies are from the Fermi level, and states are counted down to −12 eV, or −17 for Zr 4d and Al 3p. A shell may have gaps between its marks, so its centre is a mean and needn't be a level. Weight in a distant band can pull a mark far out, and the centre too.", "Densities of states are of both spins, and are converged to about 5%, except beside narrow peaks and in dips. Those at the Fermi level are averaged over about 0.1 eV, so beside a steep edge they take in its tail.", "The rest of the states lies in shells that aren't named, such as most elements' outer s, or in no orbital, as between the atoms. Most metals' empty p shells aren't projected on, so their neighbours' counts and shares take in part of that weight."], "values": {"filled_shells": {"Zr 4d": {"electrons_per_atom": 2.8, "centre_eV": -3.03, "lower_mark_eV": -5.1, "upper_mark_eV": -0.6}, "Pd 4d": {"electrons_per_atom": 9.3, "centre_eV": -2.87, "lower_mark_eV": -4.8, "upper_mark_eV": -0.9}, "Al 3p": {"electrons_per_atom": 1.9, "centre_eV": -3.87, "lower_mark_eV": -5.8, "upper_mark_eV": -1.1}}, "states_at_the_fermi_level_per_eV_per_atom": 0.52, "mean_states_per_eV_per_atom_in_ranges_from_the_fermi_level": {"−1.5 to 0 eV": 1.05, "−0.3 to 0 eV": 0.78, "0 to 0.3 eV": 0.31, "0 to 1.5 eV": 0.21}, "shares_at_the_fermi_level_percent": {"Pd 4d": 72, "Zr 4d": 6, "Al 3p": 5, "the rest": 17}, "states_at_the_fermi_level_per_eV_per_atom_of_its_element": {"Zr 4d": 0.36, "Pd 4d": 0.5, "Al 3p": 0.14}}, "structure": {"cell": {"a": 3.947, "c": 11.568}, "sites": [["Zr", "1a", 0, 0, 0], ["Pd", "1c", 0.5, 0.5, 0], ["Pd", "2e", 0, 0.5, 0.5], ["Pd", "2h", 0.5, 0.5, 0.336], ["Pd", "4i", 0, 0.5, 0.1736], ["Al", "2g", 0, 0, 0.3418]], "relaxed_in": "r²SCAN", "starting_structure": "a calculated one from the Alexandria database"}, "ground_state": {"method": "r²SCAN", "program": "our DFT code", "energy_above_hull_meV_per_atom": 22, "magnetic_order": "none"}, "notes_on_the_results": {"notes": ["Within 1.5 eV of the Fermi level the density of states, per eV and atom and averaged over about 0.1 eV, is highest (1.66) at the lower end of that range. Within 1.5 eV of the Fermi level it is lowest (0.13) at +0.85 eV."]}, "run_times": {"this_property": ["Our DFT code, r²SCAN single point with density of states (12 atoms, 243 k-points, 1,734-point k-mesh for the density of states): 14 s on 16 vCPUs (AMD EPYC)."]}}